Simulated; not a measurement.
{"formula": "Cs2CdI4", "space_group": "P2_1/m", "property": "relaxed structure and formation energy", "method": {"name": "r²SCAN+rVV10", "program": "our DFT code", "known_error": "On compounds with a large volume per atom in our tests, it missed measured formation enthalpies by 0.06 eV per atom and volumes by 1.7% on average. Its competing phases and elements may have used one too. Put on one zero, their energies agreed within 0.13 meV per atom in nine of ten, but about one magnetic run in fifty ended in another state."}, "notes": ["The values with spin–orbit coupling rest on a further run, with no atom moved. All the others leave it out. In our tests on six compounds, our DFT code and VASP differed by 0.01 eV per atom on average in the coupling's effect on the formation energy.", "The hull is built from a list of measured and predicted phases of these elements, in the same method. Most of those were relaxed by a learned potential and then loosely by DFT, which in a few left the potential's cell as it was.", "A label such as Cs1 counts that element's sites, in the structure's order.", "The formation energy is relative to bcc Cs, hcp Cd and solid I₂.", "The gap of a halide in r²SCAN+rVV10 is typically 25 to 35% too narrow, by our tests.", "With spin–orbit coupling a gap in r²SCAN+rVV10 is usually too narrow, so it needn't be nearer the real one than the gap without."], "structure": {"cell": {"a": 7.784, "b": 8.287, "c": 11.015, "beta": 110.95}, "sites": [["Cs", "2e", 0.1575, 0.25, 0.4655], ["Cs", "2e", 0.712, 0.25, 0.9084], ["Cd", "2e", 0.5895, 0.25, 0.2793], ["I", "2e", 0.2155, 0.25, 0.1386], ["I", "2e", 0.6891, 0.25, 0.5517], ["I", "4f", 0.2401, 0.0142, 0.786]], "relaxed_in": "r²SCAN+rVV10", "before_relaxation": {"source": "a measured one from the Crystallography Open Database", "space_group": "P2_1/m", "cell": {"a": 7.838, "b": 8.403, "c": 11.048, "beta": 110.57}, "sites": [["Cs", "2e", 0.1588, 0.25, 0.4682], ["Cs", "2e", 0.7207, 0.25, 0.9075], ["Cd", "2e", 0.5898, 0.25, 0.2771], ["I", "2e", 0.2206, 0.25, 0.1431], ["I", "2e", 0.6872, 0.25, 0.546], ["I", "4f", 0.2448, 0.0118, 0.7868]]}}, "values": {"formation_energy_eV_per_atom": -1.352, "energy_above_hull_meV_per_atom": 0, "cohesive_energy_eV_per_atom": 2.59, "band_gap_eV": 3.24, "gap_is_direct": true, "least_direct_gap_eV": 3.24, "density_g_per_cm3": 4.43, "volume_Å3_per_atom": 47.39, "magnetic_order": "none", "formation_energy_with_spin_orbit_eV_per_atom": -1.339, "band_gap_with_spin_orbit_eV": 3.04, "least_direct_gap_with_spin_orbit_eV": 3.04, "dimensions_of_bonding": 3, "is_polar": false, "nearest_neighbours_Å": {"Cd–I": 2.77, "Cs–I": 3.79}, "neighbours": {"Cs1": "9 I at 3.79 to 4.33 Å and 1 Cd at 4.16 Å", "Cs2": "8 I at 3.83 to 4.24 Å", "Cd": "4 I (1 at 2.77, 2 at 2.78 and 1 at 2.82 Å) [CdI₄ tetrahedron, angles 104 to 115°]", "I1": "1 Cd at 2.77 Å and 4 Cs (1 at 3.79, 1 at 3.83 and 2 at 4.24 Å)", "I2": "1 Cd at 2.82 Å and 5 Cs at 3.87 to 4.33 Å", "I3": "1 Cd at 2.78 Å and 4 Cs at 3.88 to 3.99 Å"}, "lowest_mixture_of_other_formulas": [{"formula": "Cs3CdI5", "space_group": "Pnma", "share_of_atoms": 0.643, "formation_energy_eV_per_atom": -1.452, "structure_is_from": "the Materials Project"}, {"formula": "CsCdI3", "space_group": "P6_3/mmc", "share_of_atoms": 0.357, "formation_energy_eV_per_atom": -1.156, "structure_is_by_analogy": true}], "energy_above_that_mixture_meV_per_atom": -5}, "measured": ["Measured at 295 K: a = 7.838 Å, b = 8.403 Å, c = 11.048 Å and β = 110.57° (Revue de Chimie Minerale 24, 414, 1987; COD 1518204). The relaxed volume is 2.6% smaller. In the measured cell, the relaxed fractional coordinates put every atom within 0.08 Å of its measured place.", "Measured: volume 48.66 Å³/atom (295 K, diffraction)."], "notes_on_the_results": {"notes": ["DFT reaches this structure both by itself and after a learned potential has taken the relaxation's first steps. No distortion of lower symmetry was looked for, except any that an order of spins or orbitals brings, so the crystal may be unstable against one.", "Another structure of this formula, one from the Materials Project in space group Pnma, lies 10 meV per atom above the crystal.", "No moments survive from a start with parallel spins.", "The band gap is direct, at Γ."]}, "run_times": {"relaxation_and_ground_state": ["Our DFT code, r²SCAN+rVV10 single point, 2 runs (14 atoms, 18 k-points, spin-polarised): 11 to 12 s each on 16 vCPUs (AMD EPYC).", "Our DFT code, r²SCAN+rVV10 single point (14 atoms, 12 k-points): 21 s on 4 vCPUs (AMD EPYC).", "Our DFT code, r²SCAN+rVV10 relaxation, 3 runs (14 atoms): from 10 s (12 k-points, 4 steps) to 19 s (72 k-points, 2 steps) on 16 vCPUs (AMD EPYC), summing to 46 s.", "Our DFT code, r²SCAN+rVV10 single point with band energies (14 atoms, 18 k-points, bands at 68 k-points): 21 s on 16 vCPUs (AMD EPYC).", "Our DFT code, r²SCAN+rVV10 single point with band energies (14 atoms, 18 k-points, bands at 5 k-points): 28 s on 4 vCPUs (AMD EPYC).", "Our DFT code, r²SCAN+rVV10+SOC single point with band energies, 2 runs (14 atoms, 12 k-points): 22 s (bands at 13 k-points) and 24 s (with a search for the band edges over many further k-points) on 16 vCPUs (AMD EPYC).", "Together these used 40 vCPU-minutes."]}}